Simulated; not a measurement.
{"formula": "CsAgCrCl6", "space_group": "C2", "property": "Bader charges", "method": {"name": "r²SCAN+U+rVV10 (U = 1 eV on Cr), with Bader's analysis of the density", "program": "our DFT code", "known_error": "In our tests on over 100 crystals, our DFT code's and VASP's mean charges of an element differed by 0.01 e in the median, and by about 0.3 e at most, in perchlorates, where our DFT code's match a calculation with all the electrons."}, "notes": ["Sites are numbered by element in the order of the structure's list, and are given only where an element's atoms differ by 0.05 e or more.", "A Bader charge is not an oxidation state: in a salt it's usually smaller, and in an alloy it also counts how the atoms share the space.", "Our own script averages the atoms' charges, and gives any maximum of the density on a bond between two like atoms of a non-metal or metalloid to those atoms.", "The remaining notes are on the crystal's structure and ground state.", "r²SCAN+U+rVV10 can choose the wrong magnetic order, or give one to a crystal that really has none."], "caution": "The crystal's structure or ground state is in some doubt; see the notes after the results.", "structure": {"cell": {"a": 6.648, "b": 10.768, "c": 7.695, "beta": 92.21}, "sites": [["Cs", "2a", 0, 0, 0], ["Ag", "2b", 0, 0.6877, 0.5], ["Cr", "2b", 0, 0.3504, 0.5], ["Cl", "4c", 0.1264, 0.5138, 0.6843], ["Cl", "4c", 0.1436, 0.2097, 0.6949], ["Cl", "4c", 0.2011, 0.8495, 0.6581]], "relaxed_in": "r²SCAN+U+rVV10 (U = 1 eV on Cr)", "starting_structure": "a calculated one from the Alexandria database"}, "values": {"mean_charges_e": {"Cs": 0.9, "Ag": 0.86, "Cr": 1.68, "Cl": -0.57}, "charges_of_unlike_sites_e": {"Cl1": -0.54, "Cl2": -0.64, "Cl3": -0.54}, "mean_basin_volumes_Å3": {"Cs": 38.6, "Ag": 16.8, "Cr": 9.1, "Cl": 30.2}}, "ground_state": {"method": "r²SCAN+U+rVV10", "program": "our DFT code", "energy_above_hull_meV_per_atom": 91, "magnetic_order": "antiferromagnetic"}, "notes_on_the_results": {"notes": ["The basins leave out 11% of the cell, where the density is under 0.001 electrons per bohr³.", "The remaining notes are on the crystal's structure and ground state.", "The crystal has moments on Ag, which has no U, and in our tests on such compounds the gap in r²SCAN+U+rVV10 was typically a third of HSE06's."]}, "run_times": {"this_property": ["Our DFT code, r²SCAN+U+rVV10 single point with Bader charges (18 atoms, 80 k-points, spin-polarised): 2.0 min on 16 vCPUs (Intel Xeon)."]}}